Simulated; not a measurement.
{"material": "amorphous Al₀.₅B₀.₅O₀.₉₁N₀.₃₉ on GaN", "family": "amorphous insulators on GaN and silicon carbide", "design": {"channel": "GaN", "host": "Al", "guest": "B", "share": 0.5, "nitrogen": 0.3}, "what": "one periodic stack of amorphous Al₀.₅B₀.₅O₀.₉₁N₀.₃₉ and GaN(0001), with two interfaces", "formula": "Al31Ga120B31H18N146O63", "method": "Quenched from the melt with the learned potential PET-MAD, and partly relaxed in r²SCAN with the channel's inner planes held. The barriers use this stack's line-up, HSE06 edges for the channel, and dielectric-dependent PBE0 edges for the vibrating glass. The channel is two mirrored halves, whose backs are capped with hydrogen and face each other across a gap.", "check_against_measurements": {"summary": "Barriers for holes were compared with 18 photoemission values from three groups, mostly of simple oxides on GaN. A change of insulator within one group's values was 0.63 eV off, against 1.03 eV for predicting no change, but among the metal oxides alone it was hardly better than predicting no change. Barriers for electrons failed the same check (1.6 eV off, no better than no change), and oxynitrides, the interface's own dipole and the other properties are unchecked.", "properties": {"barrier for holes": {"bar": "missed, with an error in a change of 0.63 eV, where 0.5 was allowed and predicting no change gives 1.03", "least_change_taken_as_resolved": "0.65 eV"}}, "failed": {"barrier for electrons": "an error in a change of 1.63 eV, against a bar of 0.50 and 1.60 for predicting no change"}}, "known_limit": "Against 12 measured cases on GaN and SiC, ten of this method's conduction edges were within about 0.8 eV, as often high as low. MgO's was about 3 eV too low, and that of an oxide of Al and Ti 1.5 eV too high. So a change in the barrier for electrons between insulators was no better than predicting none.", "caveats": ["By our own rule, a cell is partly crystallised if its cations' strongest Bragg peak is over half a perfect crystal's. Glassy ones have 0.15 to 0.4 of it, and some lie between.", "The hybrid's gaps of these glasses can miss those of real films by about 2 eV either way. Silica's is 9.9 eV against a measured 8.9 (Afanas'ev and Stesmans, 2000), and MgO's barriers on GaN are 2.3 eV for holes and 0.1 for electrons, against a measured 1.2 and 2.8 (Supardan and colleagues, 2019)."], "against_photoemission": "This very pair wasn't compared. In the check's Al₂O₃ on GaN, the insulator's conduction edge over the channel's valence edge is 0.13 eV above the median of 3 series of measurements (whose values span 0.8 eV), and the barrier for holes is within 0.1 eV of the median of 2 series of measurements (whose values span 0.8 eV). In the check's Al₀.₆₄Ti₀.₃₆O₁.₆₈ on GaN, the insulator's conduction edge over the channel's valence edge is 1.55 eV above one group's measured value, and the barrier for holes is 0.66 eV above one group's measured value. Nitrogen moves the valence edge, and this design may miss by another amount.", "quench_ps": 13.8, "partly_crystallised": false, "strongest_bragg_peak_of_the_cations": 0.148, "barriers_ev": {"electrons": 2.99, "holes": 0.651}, "r2scan_gap_at_one_k_point_ev": 0.776, "largest_force_left_ev_angstrom": 0.064, "structure_from_learned_potential": {"lattice_angstrom": [[9.567, 5.524, 0.0], [-9.567, 5.524, 0.0], [0.0, 0.0, 48.239]], "sites_fractional": [["Ga", 0.998, 0.4932, 0.5827], ["Ga", 0.1716, 0.8309, 0.5803], ["Ga", 0.0145, 0.0047, 0.5848], ["Ga", 0.1711, 0.3357, 0.5814], ["Ga", 0.3364, 0.6633, 0.5804], ["Ga", 0.3338, 0.1674, 0.5826], ["Ga", 0.503, 0.4961, 0.5798], ["Ga", 0.6733, 0.8282, 0.5803], ["Ga", 0.5019, 0.9997, 0.5789], ["Ga", 0.6633, 0.3368, 0.5823], ["Ga", 0.8382, 0.6684, 0.5803], ["Ga", 0.8317, 0.17, 0.5799], ["N", 0.1656, 0.6606, 0.5685], ["N", 0.334, 0.0001, 0.5682], ["N", 0.1701, 0.1694, 0.5684], ["N", 0.3376, 0.4998, 0.567], ["N", 0.5063, 0.8329, 0.5682], ["N", 0.4975, 0.3275, 0.5672], ["N", 0.6715, 0.6643, 0.5664], ["N", 0.8403, 0.0021, 0.5712], ["N", 0.6651, 0.1692, 0.5676], ["N", 0.8354, 0.4986, 0.5687], ["N", 0.0059, 0.8354, 0.5682], ["N", 0.0003, 0.3315, 0.5678], ["Ga", 0.1659, 0.6652, 0.5278], ["Ga", 0.3329, 0.0008, 0.5276], ["Ga", 0.1671, 0.167, 0.5282], ["Ga", 0.3337, 0.4995, 0.5273], ["Ga", 0.5007, 0.8327, 0.5275], ["Ga", 0.4994, 0.332, 0.5275], ["Ga", 0.6671, 0.6658, 0.5269], ["Ga", 0.8354, 0.0005, 0.5286], ["Ga", 0.6665, 0.1678, 0.5273], ["Ga", 0.8337, 0.4996, 0.528], ["Ga", 0.0007, 0.8341, 0.5279], ["Ga", 0.0007, 0.3339, 0.5276], ["N", 0.0, 0.5, 0.5145], ["N", 0.1667, 0.8333, 0.5145], ["N", 0.0, 0.0, 0.5145], ["N", 0.1667, 0.3333, 0.5145], ["N", 0.3333, 0.6667, 0.5145], ["N", 0.3333, 0.1667, 0.5145], ["N", 0.5, 0.5, 0.5145], ["N", 0.6667, 0.8333, 0.5145], ["N", 0.5, 0.0, 0.5145], ["N", 0.6667, 0.3333, 0.5145], ["N", 0.8333, 0.6667, 0.5145], ["N", 0.8333, 0.1667, 0.5145], ["Ga", 0.0, 0.5, 0.474], ["Ga", 0.1667, 0.8333, 0.474], ["Ga", 0.0, 0.0, 0.474], ["Ga", 0.1667, 0.3333, 0.474], ["Ga", 0.3333, 0.6667, 0.474], ["Ga", 0.3333, 0.1667, 0.474], ["Ga", 0.5, 0.5, 0.474], ["Ga", 0.6667, 0.8333, 0.474], ["Ga", 0.5, 0.0, 0.474], ["Ga", 0.6667, 0.3333, 0.474], ["Ga", 0.8333, 0.6667, 0.474], ["Ga", 0.8333, 0.1667, 0.474], ["N", 0.1667, 0.6667, 0.4607], ["N", 0.3333, 1.0, 0.4607], ["N", 0.1667, 0.1667, 0.4607], ["N", 0.3333, 0.5, 0.4607], ["N", 0.5, 0.8333, 0.4607], ["N", 0.5, 0.3333, 0.4607], ["N", 0.6667, 0.6667, 0.4607], ["N", 0.8333, 1.0, 0.4607], ["N", 0.6667, 0.1667, 0.4607], ["N", 0.8333, 0.5, 0.4607], ["N", 0.0, 0.8333, 0.4607], ["N", 1.0, 0.3333, 0.4607], ["Ga", 0.1667, 0.6667, 0.4201], ["Ga", 0.3333, 1.0, 0.4201], ["Ga", 0.1667, 0.1667, 0.4201], ["Ga", 0.3333, 0.5, 0.4201], ["Ga", 0.5, 0.8333, 0.4201], ["Ga", 0.5, 0.3333, 0.4201], ["Ga", 0.6667, 0.6667, 0.4201], ["Ga", 0.8333, 1.0, 0.4201], ["Ga", 0.6667, 0.1667, 0.4201], ["Ga", 0.8333, 0.5, 0.4201], ["Ga", 0.0, 0.8333, 0.4201], ["Ga", 1.0, 0.3333, 0.4201], ["N", 0.0, 0.5, 0.4069], ["N", 0.1667, 0.8333, 0.4069], ["N", 0.0, 0.0, 0.4069], ["N", 0.1667, 0.3333, 0.4069], ["N", 0.3333, 0.6667, 0.4069], ["N", 0.3333, 0.1667, 0.4069], ["N", 0.5, 0.5, 0.4069], ["N", 0.6667, 0.8333, 0.4069], ["N", 0.5, 0.0, 0.4069], ["N", 0.6667, 0.3333, 0.4069], ["N", 0.8333, 0.6667, 0.4069], ["N", 0.8333, 0.1667, 0.4069], ["Ga", 0.0, 0.5, 0.3663], ["Ga", 0.1667, 0.8333, 0.3663], ["Ga", 0.0, 0.0, 0.3663], ["Ga", 0.1667, 0.3333, 0.3663], ["Ga", 0.3333, 0.6667, 0.3663], ["Ga", 0.3333, 0.1667, 0.3663], ["Ga", 0.5, 0.5, 0.3663], ["Ga", 0.6667, 0.8333, 0.3663], ["Ga", 0.5, 0.0, 0.3663], ["Ga", 0.6667, 0.3333, 0.3663], ["Ga", 0.8333, 0.6667, 0.3663], ["Ga", 0.8333, 0.1667, 0.3663], ["N", 0.1667, 0.6667, 0.353], ["N", 0.3333, 1.0, 0.353], ["N", 0.1667, 0.1667, 0.353], ["N", 0.3333, 0.5, 0.353], ["N", 0.5, 0.8333, 0.353], ["N", 0.5, 0.3333, 0.353], ["N", 0.6667, 0.6667, 0.353], ["N", 0.8333, 1.0, 0.353], ["N", 0.6667, 0.1667, 0.353], ["N", 0.8333, 0.5, 0.353], ["N", 0.0, 0.8333, 0.353], ["N", 1.0, 0.3333, 0.353], ["H", 0.3333, 1.0, 0.3319], ["H", 0.1667, 0.1667, 0.3319], ["H", 0.3333, 0.5, 0.3319], ["H", 0.5, 0.8333, 0.3319], ["H", 0.6667, 0.6667, 0.3319], ["H", 0.6667, 0.1667, 0.3319], ["H", 0.8333, 0.5, 0.3319], ["H", 0.0, 0.8333, 0.3319], ["H", 1.0, 0.3333, 0.3319], ["Ga", 0.0066, 0.5066, 0.9959], ["Ga", 0.1538, 0.8187, 0.0015], ["Ga", 0.997, 0.001, 0.9987], ["Ga", 0.1757, 0.3283, 0.9994], ["Ga", 0.3402, 0.6746, 0.0034], ["Ga", 0.3293, 0.1584, 0.0006], ["Ga", 0.4999, 0.5092, 0.9951], ["Ga", 0.6673, 0.8399, 0.0009], ["Ga", 0.4921, 0.0038, 0.999], ["Ga", 0.6642, 0.3346, 0.0063], ["Ga", 0.832, 0.6739, 0.0023], ["Ga", 0.8309, 0.1661, 0.0009], ["N", 0.1682, 0.6618, 0.0143], ["N", 0.3229, 0.9893, 0.0141], ["N", 0.1641, 0.1606, 0.0143], ["N", 0.3344, 0.5009, 0.0128], ["N", 0.5048, 0.8441, 0.0145], ["N", 0.4979, 0.3384, 0.0117], ["N", 0.664, 0.6691, 0.013], ["N", 0.8343, 0.003, 0.0141], ["N", 0.6639, 0.168, 0.0137], ["N", 0.8359, 0.5021, 0.0111], ["N", 0.9989, 0.8367, 0.0141], ["N", 0.006, 0.3375, 0.0103], ["Ga", 0.1668, 0.6659, 0.0545], ["Ga", 0.3323, 0.9984, 0.0541], ["Ga", 0.1655, 0.1652, 0.054], ["Ga", 0.3337, 0.4993, 0.0534], ["Ga", 0.5015, 0.8356, 0.0544], ["Ga", 0.4977, 0.3347, 0.0537], ["Ga", 0.6649, 0.6664, 0.0536], ["Ga", 0.8341, 1.0, 0.0541], ["Ga", 0.6661, 0.1648, 0.0546], ["Ga", 0.8358, 0.5015, 0.0541], ["Ga", 0.001, 0.8355, 0.0544], ["Ga", 0.0021, 0.3349, 0.0526], ["N", 0.0, 0.5, 0.0671], ["N", 0.1667, 0.8333, 0.0671], ["N", 0.0, 0.0, 0.0671], ["N", 0.1667, 0.3333, 0.0671], ["N", 0.3333, 0.6667, 0.0671], ["N", 0.3333, 0.1667, 0.0671], ["N", 0.5, 0.5, 0.0671], ["N", 0.6667, 0.8333, 0.0671], ["N", 0.5, 0.0, 0.0671], ["N", 0.6667, 0.3333, 0.0671], ["N", 0.8333, 0.6667, 0.0671], ["N", 0.8333, 0.1667, 0.0671], ["Ga", 0.0, 0.5, 0.1077], ["Ga", 0.1667, 0.8333, 0.1077], ["Ga", 0.0, 0.0, 0.1077], ["Ga", 0.1667, 0.3333, 0.1077], ["Ga", 0.3333, 0.6667, 0.1077], ["Ga", 0.3333, 0.1667, 0.1077], ["Ga", 0.5, 0.5, 0.1077], ["Ga", 0.6667, 0.8333, 0.1077], ["Ga", 0.5, 0.0, 0.1077], ["Ga", 0.6667, 0.3333, 0.1077], ["Ga", 0.8333, 0.6667, 0.1077], ["Ga", 0.8333, 0.1667, 0.1077], ["N", 0.1667, 0.6667, 0.121], ["N", 0.3333, 1.0, 0.121], ["N", 0.1667, 0.1667, 0.121], ["N", 0.3333, 0.5, 0.121], ["N", 0.5, 0.8333, 0.121], ["N", 0.5, 0.3333, 0.121], ["N", 0.6667, 0.6667, 0.121], ["N", 0.8333, 1.0, 0.121], ["N", 0.6667, 0.1667, 0.121], ["N", 0.8333, 0.5, 0.121], ["N", 0.0, 0.8333, 0.121], ["N", 1.0, 0.3333, 0.121], ["Ga", 0.1667, 0.6667, 0.1615], ["Ga", 0.3333, 1.0, 0.1615], ["Ga", 0.1667, 0.1667, 0.1615], ["Ga", 0.3333, 0.5, 0.1615], ["Ga", 0.5, 0.8333, 0.1615], ["Ga", 0.5, 0.3333, 0.1615], ["Ga", 0.6667, 0.6667, 0.1615], ["Ga", 0.8333, 1.0, 0.1615], ["Ga", 0.6667, 0.1667, 0.1615], ["Ga", 0.8333, 0.5, 0.1615], ["Ga", 0.0, 0.8333, 0.1615], ["Ga", 1.0, 0.3333, 0.1615], ["N", 0.0, 0.5, 0.1748], ["N", 0.1667, 0.8333, 0.1748], ["N", 0.0, 0.0, 0.1748], ["N", 0.1667, 0.3333, 0.1748], ["N", 0.3333, 0.6667, 0.1748], ["N", 0.3333, 0.1667, 0.1748], ["N", 0.5, 0.5, 0.1748], ["N", 0.6667, 0.8333, 0.1748], ["N", 0.5, 0.0, 0.1748], ["N", 0.6667, 0.3333, 0.1748], ["N", 0.8333, 0.6667, 0.1748], ["N", 0.8333, 0.1667, 0.1748], ["Ga", 0.0, 0.5, 0.2154], ["Ga", 0.1667, 0.8333, 0.2154], ["Ga", 0.0, 0.0, 0.2154], ["Ga", 0.1667, 0.3333, 0.2154], ["Ga", 0.3333, 0.6667, 0.2154], ["Ga", 0.3333, 0.1667, 0.2154], ["Ga", 0.5, 0.5, 0.2154], ["Ga", 0.6667, 0.8333, 0.2154], ["Ga", 0.5, 0.0, 0.2154], ["Ga", 0.6667, 0.3333, 0.2154], ["Ga", 0.8333, 0.6667, 0.2154], ["Ga", 0.8333, 0.1667, 0.2154], ["N", 0.1667, 0.6667, 0.2286], ["N", 0.3333, 1.0, 0.2286], ["N", 0.1667, 0.1667, 0.2286], ["N", 0.3333, 0.5, 0.2286], ["N", 0.5, 0.8333, 0.2286], ["N", 0.5, 0.3333, 0.2286], ["N", 0.6667, 0.6667, 0.2286], ["N", 0.8333, 1.0, 0.2286], ["N", 0.6667, 0.1667, 0.2286], ["N", 0.8333, 0.5, 0.2286], ["N", 0.0, 0.8333, 0.2286], ["N", 1.0, 0.3333, 0.2286], ["H", 0.3333, 1.0, 0.2498], ["H", 0.1667, 0.1667, 0.2498], ["H", 0.3333, 0.5, 0.2498], ["H", 0.5, 0.8333, 0.2498], ["H", 0.6667, 0.6667, 0.2498], ["H", 0.6667, 0.1667, 0.2498], ["H", 0.8333, 0.5, 0.2498], ["H", 0.0, 0.8333, 0.2498], ["H", 1.0, 0.3333, 0.2498], ["N", 0.8554, 0.683, 0.6205], ["B", 0.5582, 0.4134, 0.6326], ["O", 0.4395, 0.4277, 0.916], ["O", 0.7652, 0.5681, 0.8665], ["B", 0.4732, 0.5135, 0.7207], ["B", 0.9325, 0.6527, 0.9545], ["B", 0.2568, 0.1928, 0.9499], ["N", 0.256, 0.7321, 0.8293], ["O", 0.0546, 0.8443, 0.8109], ["Al", 0.4021, 0.2225, 0.6697], ["O", 0.6952, 0.0456, 0.66], ["O", 0.2141, 0.2778, 0.9639], ["N", 0.1615, 0.6607, 0.7622], ["B", 0.7696, 0.9217, 0.8421], ["O", 0.903, 0.3503, 0.7664], ["O", 0.7185, 0.0877, 0.7462], ["Al", 0.5589, 0.9142, 0.6819], ["N", 0.2079, 0.1749, 0.9209], ["B", 0.6454, 0.005, 0.7259], ["N", 0.0564, 0.8327, 0.7591], ["B", 0.9746, 0.8702, 0.7382], ["N", 0.3335, 0.6125, 0.7915], ["O", 0.1765, 0.0621, 0.852], ["B", 0.3507, 0.7367, 0.8112], ["N", 0.4884, 0.5591, 0.9583], ["B", 0.5443, 0.9372, 0.8978], ["O", 0.5586, 0.0785, 0.8182], ["B", 0.5392, 0.5489, 0.9294], ["Al", 0.8311, 0.5037, 0.6353], ["Al", 0.3874, 0.2613, 0.9018], ["B", 0.9093, 0.3158, 0.6341], ["O", 0.6732, 0.7762, 0.6187], ["Al", 0.0525, 0.3521, 0.6878], ["O", 0.8485, 0.8485, 0.7466], ["O", 0.2112, 0.4965, 0.6701], ["Al", 0.0128, 0.0665, 0.9286], ["Al", 0.7253, 0.2524, 0.7522], ["O", 0.501, 0.8357, 0.9145], ["O", 0.0017, 0.2301, 0.9304], ["O", 0.1881, 0.8197, 0.62], ["N", 0.3429, 0.6677, 0.6201], ["O", 0.8729, 0.6753, 0.7022], ["O", 0.3843, 0.7115, 0.9655], ["O", 0.7982, 0.4864, 0.671], ["O", 0.4633, 0.1542, 0.9214], ["Al", 0.2356, 0.3669, 0.7307], ["N", 0.7122, 0.3437, 0.7196], ["O", 0.2929, 0.4912, 0.847], ["O", 0.1628, 0.3575, 0.6182], ["B", 0.9616, 0.3082, 0.7879], ["N", 0.111, 0.2496, 0.7074], ["B", 0.7523, 0.72, 0.6321], ["O", 0.7625, 0.3182, 0.9204], ["B", 0.485, 0.7282, 0.7834], ["N", 0.6511, 0.3539, 0.6223], ["O", 0.5609, 0.7229, 0.7628], ["O", 0.7153, 0.8237, 0.8615], ["B", 0.9192, 0.255, 0.9482], ["O", 0.3564, 0.5207, 0.7088], ["Al", 0.1773, 0.506, 0.6327], ["B", 0.1319, 0.6777, 0.8406], ["O", 0.4634, 0.6426, 0.6681], ["B", 0.2626, 0.4092, 0.8692], ["Al", 0.8698, 0.5068, 0.7069], ["Al", 0.0317, 0.9039, 0.8431], ["N", 0.7095, 0.9999, 0.831], ["O", 0.0436, 0.8049, 0.6682], ["Al", 0.6248, 0.1545, 0.6355], ["N", 0.3355, 0.1381, 0.9624], ["Al", 0.5178, 0.2092, 0.8019], ["B", 0.4267, 0.0956, 0.948], ["N", 0.9242, 0.2644, 0.6599], ["O", 0.0645, 0.4051, 0.8037], ["B", 0.9859, 0.8034, 0.693], ["Al", 0.0336, 0.4879, 0.745], ["Al", 0.4937, 0.639, 0.6324], ["N", 0.0088, 0.63, 0.8519], ["B", 0.3713, 0.5839, 0.9545], ["O", 0.5338, 0.2984, 0.8807], ["O", 0.2119, 0.1292, 0.6642], ["O", 0.719, 0.6988, 0.6589], ["Al", 0.6724, 0.1242, 0.8498], ["Al", 0.6783, 0.7624, 0.7349], ["B", 0.3457, 0.5585, 0.6812], ["Al", 0.0613, 0.081, 0.6911], ["N", 0.6643, 0.6645, 0.9189], ["O", 0.6699, 0.862, 0.9621], ["Al", 0.6612, 0.393, 0.8547], ["B", 0.0601, 0.7029, 0.7556], ["N", 0.5713, 0.2436, 0.7665], ["B", 0.232, 0.5914, 0.7696], ["Al", 0.5187, 0.8715, 0.9505], ["B", 0.5894, 0.9673, 0.8149], ["Al", 0.2294, 0.4397, 0.8145], ["N", 0.1897, 0.237, 0.8182], ["O", 0.185, 0.4614, 0.753], ["O", 0.9112, 0.9673, 0.8321], ["N", 0.0304, 0.923, 0.7104], ["N", 0.5134, 0.4951, 0.6182], ["Al", 0.7809, 0.8107, 0.9432], ["B", 0.9066, 0.6511, 0.8628], ["Al", 0.0392, 0.8302, 0.6336], ["O", 0.946, 0.5892, 0.742], ["B", 0.8426, 0.111, 0.6644], ["O", 0.3249, 0.1725, 0.6221], ["B", 0.1944, 0.1021, 0.6345], ["O", 0.7983, 0.215, 0.6172], ["B", 0.0707, 0.8957, 0.7855], ["O", 0.9416, 0.792, 0.8709], ["O", 0.496, 0.9982, 0.6178], ["Al", 0.6215, 0.2205, 0.8982], ["N", 0.5934, 0.0512, 0.8834], ["O", 0.0473, 0.6803, 0.9703], ["N", 0.6132, 0.5936, 0.7151], ["O", 0.3995, 0.8473, 0.6671], ["O", 0.3344, 0.1341, 0.7989], ["N", 0.0665, 0.0002, 0.6221], ["O", 0.5646, 0.0363, 0.7082], ["O", 0.9471, 0.3969, 0.9526], ["O", 0.5895, 0.3526, 0.8228], ["B", 0.2243, 0.1975, 0.8464], ["Al", 0.7002, 0.5763, 0.6834], ["B", 0.2242, 0.1453, 0.8003], ["O", 0.8471, 0.7051, 0.9631], ["O", 0.4389, 0.2224, 0.7065], ["O", 0.8766, 0.9146, 0.9125], ["O", 0.0964, 0.0449, 0.7859], ["B", 0.8632, 0.4243, 0.9341], ["N", 0.4938, 0.8345, 0.802], ["Al", 0.533, 0.3205, 0.7377], ["O", 0.6372, 0.8822, 0.7144], ["O", 0.2966, 0.2949, 0.8667], ["Al", 0.3519, 0.8361, 0.6331], ["O", 0.7425, 0.2922, 0.8619], ["O", 0.5248, 0.159, 0.6639], ["Al", 0.2001, 0.35, 0.9253], ["O", 0.2473, 0.5048, 0.9431], ["O", 0.9633, 0.9777, 0.961], ["Al", 0.5858, 0.1995, 0.6983], ["O", 0.9143, 0.1706, 0.7898], ["O", 0.4109, 0.3994, 0.7394], ["O", 0.8865, 0.5588, 0.9334], ["O", 0.5273, 0.4018, 0.6619], ["Al", 0.7729, 0.7568, 0.8884], ["O", 0.9015, 0.0396, 0.6739], ["N", 0.4805, 0.0101, 0.9599], ["O", 0.1957, 0.408, 0.8916], ["N", 0.9828, 0.467, 0.625], ["O", 0.0041, 0.454, 0.7085], ["Al", 0.9986, 0.1035, 0.8075], ["O", 0.8199, 0.1533, 0.9632]]}, "structure_after_r2scan": {"lattice_angstrom": [[9.567, 5.524, 0.0], [-9.567, 5.524, 0.0], [0.0, 0.0, 48.239]], "sites_fractional": [["Ga", 0.9953, 0.4939, 0.5833], ["Ga", 0.1696, 0.8314, 0.5806], ["Ga", 0.012, 0.0048, 0.5848], ["Ga", 0.1696, 0.3371, 0.5818], ["Ga", 0.3345, 0.6642, 0.5806], ["Ga", 0.331, 0.1673, 0.5826], ["Ga", 0.503, 0.4976, 0.58], ["Ga", 0.6717, 0.8294, 0.5805], ["Ga", 0.5007, 0.0006, 0.5792], ["Ga", 0.6617, 0.337, 0.583], ["Ga", 0.8366, 0.6695, 0.5809], ["Ga", 0.8302, 0.171, 0.5806], ["N", 0.1635, 0.661, 0.5686], ["N", 0.3325, 0.0005, 0.5683], ["N", 0.1681, 0.1705, 0.5684], ["N", 0.3368, 0.501, 0.5671], ["N", 0.505, 0.8339, 0.5683], ["N", 0.4963, 0.328, 0.5675], ["N", 0.6714, 0.6666, 0.5664], ["N", 0.8383, 0.0032, 0.5711], ["N", 0.6641, 0.17, 0.5678], ["N", 0.8333, 0.4994, 0.569], ["N", 0.0045, 0.8358, 0.5683], ["N", 0.9984, 0.3327, 0.5681], ["Ga", 0.1655, 0.6652, 0.528], ["Ga", 0.3327, 0.0008, 0.5277], ["Ga", 0.1669, 0.1673, 0.5283], ["Ga", 0.3336, 0.4996, 0.5275], ["Ga", 0.5007, 0.833, 0.5276], ["Ga", 0.4994, 0.3321, 0.5277], ["Ga", 0.6673, 0.6662, 0.527], ["Ga", 0.8351, 0.0008, 0.5288], ["Ga", 0.6664, 0.168, 0.5276], ["Ga", 0.8335, 0.4998, 0.5283], ["Ga", 0.0004, 0.834, 0.528], ["Ga", 0.0004, 0.334, 0.5279], ["N", 0.0, 0.5, 0.5145], ["N", 0.1667, 0.8333, 0.5145], ["N", 0.0, 0.0, 0.5145], ["N", 0.1667, 0.3333, 0.5145], ["N", 0.3333, 0.6667, 0.5145], ["N", 0.3333, 0.1667, 0.5145], ["N", 0.5, 0.5, 0.5145], ["N", 0.6667, 0.8333, 0.5145], ["N", 0.5, 0.0, 0.5145], ["N", 0.6667, 0.3333, 0.5145], ["N", 0.8333, 0.6667, 0.5145], ["N", 0.8333, 0.1667, 0.5145], ["Ga", 0.0, 0.5, 0.474], ["Ga", 0.1667, 0.8333, 0.474], ["Ga", 0.0, 0.0, 0.474], ["Ga", 0.1667, 0.3333, 0.474], ["Ga", 0.3333, 0.6667, 0.474], ["Ga", 0.3333, 0.1667, 0.474], ["Ga", 0.5, 0.5, 0.474], ["Ga", 0.6667, 0.8333, 0.474], ["Ga", 0.5, 0.0, 0.474], ["Ga", 0.6667, 0.3333, 0.474], ["Ga", 0.8333, 0.6667, 0.474], ["Ga", 0.8333, 0.1667, 0.474], ["N", 0.1667, 0.6667, 0.4607], ["N", 0.3333, 1.0, 0.4607], ["N", 0.1667, 0.1667, 0.4607], ["N", 0.3333, 0.5, 0.4607], ["N", 0.5, 0.8333, 0.4607], ["N", 0.5, 0.3333, 0.4607], ["N", 0.6667, 0.6667, 0.4607], ["N", 0.8333, 1.0, 0.4607], ["N", 0.6667, 0.1667, 0.4607], ["N", 0.8333, 0.5, 0.4607], ["N", 0.0, 0.8333, 0.4607], ["N", 1.0, 0.3333, 0.4607], ["Ga", 0.1667, 0.6667, 0.4201], ["Ga", 0.3333, 1.0, 0.4201], ["Ga", 0.1667, 0.1667, 0.4201], ["Ga", 0.3333, 0.5, 0.4201], ["Ga", 0.5, 0.8333, 0.4201], ["Ga", 0.5, 0.3333, 0.4201], ["Ga", 0.6667, 0.6667, 0.4201], ["Ga", 0.8333, 1.0, 0.4201], ["Ga", 0.6667, 0.1667, 0.4201], ["Ga", 0.8333, 0.5, 0.4201], ["Ga", 0.0, 0.8333, 0.4201], ["Ga", 1.0, 0.3333, 0.4201], ["N", 0.0, 0.5, 0.4069], ["N", 0.1667, 0.8333, 0.4069], ["N", 0.0, 0.0, 0.4069], ["N", 0.1667, 0.3333, 0.4069], ["N", 0.3333, 0.6667, 0.4069], ["N", 0.3333, 0.1667, 0.4069], ["N", 0.5, 0.5, 0.4069], ["N", 0.6667, 0.8333, 0.4069], ["N", 0.5, 0.0, 0.4069], ["N", 0.6667, 0.3333, 0.4069], ["N", 0.8333, 0.6667, 0.4069], ["N", 0.8333, 0.1667, 0.4069], ["Ga", 0.0, 0.5, 0.3663], ["Ga", 0.1667, 0.8333, 0.3663], ["Ga", 0.0, 0.0, 0.3663], ["Ga", 0.1667, 0.3333, 0.3663], ["Ga", 0.3333, 0.6667, 0.3663], ["Ga", 0.3333, 0.1667, 0.3663], ["Ga", 0.5, 0.5, 0.3663], ["Ga", 0.6667, 0.8333, 0.3663], ["Ga", 0.5, 0.0, 0.3663], ["Ga", 0.6667, 0.3333, 0.3663], ["Ga", 0.8333, 0.6667, 0.3663], ["Ga", 0.8333, 0.1667, 0.3663], ["N", 0.1667, 0.6667, 0.353], ["N", 0.3333, 1.0, 0.353], ["N", 0.1667, 0.1667, 0.353], ["N", 0.3333, 0.5, 0.353], ["N", 0.5, 0.8333, 0.353], ["N", 0.5, 0.3333, 0.353], ["N", 0.6667, 0.6667, 0.353], ["N", 0.8333, 1.0, 0.353], ["N", 0.6667, 0.1667, 0.353], ["N", 0.8333, 0.5, 0.353], ["N", 0.0, 0.8333, 0.353], ["N", 1.0, 0.3333, 0.353], ["H", 0.3333, 1.0, 0.3319], ["H", 0.1667, 0.1667, 0.3319], ["H", 0.3333, 0.5, 0.3319], ["H", 0.5, 0.8333, 0.3319], ["H", 0.6667, 0.6667, 0.3319], ["H", 0.6667, 0.1667, 0.3319], ["H", 0.8333, 0.5, 0.3319], ["H", 0.0, 0.8333, 0.3319], ["H", 1.0, 0.3333, 0.3319], ["Ga", 0.0053, 0.5067, 0.996], ["Ga", 0.154, 0.8196, 0.0014], ["Ga", 0.9981, 0.0012, 0.999], ["Ga", 0.1749, 0.3265, 0.9986], ["Ga", 0.3391, 0.6733, 0.0033], ["Ga", 0.3281, 0.1569, 0.0007], ["Ga", 0.498, 0.5072, 0.9954], ["Ga", 0.6684, 0.8391, 0.0003], ["Ga", 0.4914, 0.0016, 0.9989], ["Ga", 0.6636, 0.3334, 0.0064], ["Ga", 0.8317, 0.673, 0.0019], ["Ga", 0.8308, 0.1651, 0.0006], ["N", 0.168, 0.6627, 0.0142], ["N", 0.3234, 0.9887, 0.0145], ["N", 0.1647, 0.1609, 0.0147], ["N", 0.3327, 0.4996, 0.0129], ["N", 0.505, 0.8423, 0.0143], ["N", 0.4971, 0.337, 0.0119], ["N", 0.6637, 0.6682, 0.0131], ["N", 0.8337, 0.002, 0.0143], ["N", 0.6634, 0.1667, 0.0138], ["N", 0.8343, 0.5011, 0.012], ["N", 0.9984, 0.8349, 0.0141], ["N", 0.0054, 0.3372, 0.0102], ["Ga", 0.1668, 0.6661, 0.0543], ["Ga", 0.3322, 0.9982, 0.0541], ["Ga", 0.1655, 0.1654, 0.054], ["Ga", 0.3331, 0.4988, 0.0533], ["Ga", 0.5017, 0.8355, 0.0541], ["Ga", 0.4975, 0.3346, 0.0536], ["Ga", 0.665, 0.6666, 0.0534], ["Ga", 0.8337, 0.9997, 0.0539], ["Ga", 0.666, 0.1646, 0.0544], ["Ga", 0.8356, 0.5015, 0.0539], ["Ga", 0.0008, 0.8353, 0.0542], ["Ga", 0.0022, 0.3348, 0.0522], ["N", 0.0, 0.5, 0.0671], ["N", 0.1667, 0.8333, 0.0671], ["N", 0.0, 0.0, 0.0671], ["N", 0.1667, 0.3333, 0.0671], ["N", 0.3333, 0.6667, 0.0671], ["N", 0.3333, 0.1667, 0.0671], ["N", 0.5, 0.5, 0.0671], ["N", 0.6667, 0.8333, 0.0671], ["N", 0.5, 0.0, 0.0671], ["N", 0.6667, 0.3333, 0.0671], ["N", 0.8333, 0.6667, 0.0671], ["N", 0.8333, 0.1667, 0.0671], ["Ga", 0.0, 0.5, 0.1077], ["Ga", 0.1667, 0.8333, 0.1077], ["Ga", 0.0, 0.0, 0.1077], ["Ga", 0.1667, 0.3333, 0.1077], ["Ga", 0.3333, 0.6667, 0.1077], ["Ga", 0.3333, 0.1667, 0.1077], ["Ga", 0.5, 0.5, 0.1077], ["Ga", 0.6667, 0.8333, 0.1077], ["Ga", 0.5, 0.0, 0.1077], ["Ga", 0.6667, 0.3333, 0.1077], ["Ga", 0.8333, 0.6667, 0.1077], ["Ga", 0.8333, 0.1667, 0.1077], ["N", 0.1667, 0.6667, 0.121], ["N", 0.3333, 1.0, 0.121], ["N", 0.1667, 0.1667, 0.121], ["N", 0.3333, 0.5, 0.121], ["N", 0.5, 0.8333, 0.121], ["N", 0.5, 0.3333, 0.121], ["N", 0.6667, 0.6667, 0.121], ["N", 0.8333, 1.0, 0.121], ["N", 0.6667, 0.1667, 0.121], ["N", 0.8333, 0.5, 0.121], ["N", 0.0, 0.8333, 0.121], ["N", 1.0, 0.3333, 0.121], ["Ga", 0.1667, 0.6667, 0.1615], ["Ga", 0.3333, 1.0, 0.1615], ["Ga", 0.1667, 0.1667, 0.1615], ["Ga", 0.3333, 0.5, 0.1615], ["Ga", 0.5, 0.8333, 0.1615], ["Ga", 0.5, 0.3333, 0.1615], ["Ga", 0.6667, 0.6667, 0.1615], ["Ga", 0.8333, 1.0, 0.1615], ["Ga", 0.6667, 0.1667, 0.1615], ["Ga", 0.8333, 0.5, 0.1615], ["Ga", 0.0, 0.8333, 0.1615], ["Ga", 1.0, 0.3333, 0.1615], ["N", 0.0, 0.5, 0.1748], ["N", 0.1667, 0.8333, 0.1748], ["N", 0.0, 0.0, 0.1748], ["N", 0.1667, 0.3333, 0.1748], ["N", 0.3333, 0.6667, 0.1748], ["N", 0.3333, 0.1667, 0.1748], ["N", 0.5, 0.5, 0.1748], ["N", 0.6667, 0.8333, 0.1748], ["N", 0.5, 0.0, 0.1748], ["N", 0.6667, 0.3333, 0.1748], ["N", 0.8333, 0.6667, 0.1748], ["N", 0.8333, 0.1667, 0.1748], ["Ga", 0.0, 0.5, 0.2154], ["Ga", 0.1667, 0.8333, 0.2154], ["Ga", 0.0, 0.0, 0.2154], ["Ga", 0.1667, 0.3333, 0.2154], ["Ga", 0.3333, 0.6667, 0.2154], ["Ga", 0.3333, 0.1667, 0.2154], ["Ga", 0.5, 0.5, 0.2154], ["Ga", 0.6667, 0.8333, 0.2154], ["Ga", 0.5, 0.0, 0.2154], ["Ga", 0.6667, 0.3333, 0.2154], ["Ga", 0.8333, 0.6667, 0.2154], ["Ga", 0.8333, 0.1667, 0.2154], ["N", 0.1667, 0.6667, 0.2286], ["N", 0.3333, 1.0, 0.2286], ["N", 0.1667, 0.1667, 0.2286], ["N", 0.3333, 0.5, 0.2286], ["N", 0.5, 0.8333, 0.2286], ["N", 0.5, 0.3333, 0.2286], ["N", 0.6667, 0.6667, 0.2286], ["N", 0.8333, 1.0, 0.2286], ["N", 0.6667, 0.1667, 0.2286], ["N", 0.8333, 0.5, 0.2286], ["N", 0.0, 0.8333, 0.2286], ["N", 1.0, 0.3333, 0.2286], ["H", 0.3333, 1.0, 0.2498], ["H", 0.1667, 0.1667, 0.2498], ["H", 0.3333, 0.5, 0.2498], ["H", 0.5, 0.8333, 0.2498], ["H", 0.6667, 0.6667, 0.2498], ["H", 0.6667, 0.1667, 0.2498], ["H", 0.8333, 0.5, 0.2498], ["H", 0.0, 0.8333, 0.2498], ["H", 1.0, 0.3333, 0.2498], ["N", 0.8524, 0.6851, 0.6212], ["B", 0.5466, 0.4089, 0.6334], ["O", 0.412, 0.4075, 0.918], ["O", 0.7494, 0.5588, 0.8665], ["B", 0.4764, 0.5218, 0.7208], ["B", 0.9171, 0.6357, 0.9542], ["B", 0.2456, 0.176, 0.9501], ["N", 0.2429, 0.7238, 0.8311], ["O", 0.0342, 0.8295, 0.8117], ["Al", 0.3907, 0.2173, 0.6708], ["O", 0.691, 0.0524, 0.6613], ["O", 0.2094, 0.2678, 0.964], ["N", 0.1463, 0.6533, 0.764], ["B", 0.7541, 0.9096, 0.8437], ["O", 0.8925, 0.3394, 0.7666], ["O", 0.6997, 0.0798, 0.7483], ["Al", 0.5536, 0.918, 0.6827], ["N", 0.1948, 0.1559, 0.9215], ["B", 0.6303, 0.0014, 0.7273], ["N", 0.04, 0.8241, 0.7599], ["B", 0.9691, 0.8724, 0.7386], ["N", 0.3191, 0.6022, 0.7927], ["O", 0.1665, 0.0507, 0.8523], ["B", 0.336, 0.7264, 0.8128], ["N", 0.4813, 0.5526, 0.9587], ["B", 0.5288, 0.9223, 0.8968], ["O", 0.5478, 0.072, 0.818], ["B", 0.5214, 0.5309, 0.9295], ["Al", 0.8232, 0.5053, 0.6367], ["Al", 0.3691, 0.2447, 0.9019], ["B", 0.9052, 0.318, 0.6347], ["O", 0.6701, 0.7789, 0.6189], ["Al", 0.0505, 0.358, 0.6886], ["O", 0.8442, 0.858, 0.746], ["O", 0.2091, 0.5023, 0.6706], ["Al", 0.0003, 0.0477, 0.929], ["Al", 0.7129, 0.2477, 0.7534], ["O", 0.495, 0.8245, 0.9144], ["O", 0.993, 0.2144, 0.9302], ["O", 0.185, 0.8214, 0.6202], ["N", 0.3403, 0.6701, 0.6202], ["O", 0.8892, 0.6872, 0.7044], ["O", 0.3784, 0.7054, 0.9654], ["O", 0.7898, 0.4988, 0.6724], ["O", 0.4499, 0.1404, 0.9215], ["Al", 0.237, 0.374, 0.7308], ["N", 0.702, 0.339, 0.7202], ["O", 0.2777, 0.4784, 0.8479], ["O", 0.1616, 0.3622, 0.6185], ["B", 0.9483, 0.2962, 0.7884], ["N", 0.111, 0.2564, 0.7077], ["B", 0.7529, 0.7274, 0.6328], ["O", 0.7476, 0.2995, 0.9202], ["B", 0.4705, 0.7202, 0.7846], ["N", 0.6461, 0.3522, 0.6232], ["O", 0.5481, 0.7174, 0.7637], ["O", 0.6993, 0.8067, 0.862], ["B", 0.9111, 0.2416, 0.9475], ["O", 0.3577, 0.5283, 0.7091], ["Al", 0.1742, 0.5095, 0.6332], ["B", 0.1147, 0.6594, 0.8411], ["O", 0.4623, 0.6416, 0.6679], ["B", 0.2487, 0.3975, 0.8703], ["Al", 0.8607, 0.5042, 0.7088], ["Al", 0.019, 0.8935, 0.8437], ["N", 0.6937, 0.9874, 0.8322], ["O", 0.0525, 0.8158, 0.669], ["Al", 0.6199, 0.1571, 0.6364], ["N", 0.3286, 0.1268, 0.9629], ["Al", 0.4988, 0.1982, 0.8021], ["B", 0.4189, 0.0848, 0.9481], ["N", 0.9202, 0.2694, 0.6608], ["O", 0.0535, 0.3936, 0.8038], ["B", 0.9999, 0.8165, 0.6943], ["Al", 0.0225, 0.4818, 0.7461], ["Al", 0.4907, 0.6408, 0.6323], ["N", 0.9867, 0.6006, 0.8513], ["B", 0.3621, 0.5747, 0.9554], ["O", 0.5203, 0.293, 0.8821], ["O", 0.2033, 0.128, 0.6641], ["O", 0.7304, 0.7199, 0.66], ["Al", 0.655, 0.1129, 0.8498], ["Al", 0.6709, 0.7685, 0.7368], ["B", 0.3447, 0.5623, 0.6813], ["Al", 0.0581, 0.0868, 0.692], ["N", 0.6449, 0.6387, 0.9173], ["O", 0.6636, 0.851, 0.9616], ["Al", 0.6415, 0.3817, 0.8551], ["B", 0.0427, 0.6932, 0.7572], ["N", 0.5617, 0.2441, 0.7675], ["B", 0.2193, 0.5856, 0.7708], ["Al", 0.5136, 0.864, 0.9499], ["B", 0.5755, 0.9575, 0.8156], ["Al", 0.2176, 0.4299, 0.8152], ["N", 0.1771, 0.2259, 0.8189], ["O", 0.178, 0.4604, 0.7529], ["O", 0.8989, 0.9605, 0.8346], ["N", 0.0367, 0.9334, 0.7117], ["N", 0.5157, 0.5004, 0.6182], ["Al", 0.7558, 0.7822, 0.9413], ["B", 0.894, 0.6351, 0.8621], ["Al", 0.0364, 0.832, 0.6344], ["O", 0.9273, 0.5764, 0.7446], ["B", 0.8385, 0.1164, 0.6657], ["O", 0.3157, 0.1703, 0.6215], ["B", 0.1867, 0.1022, 0.6345], ["O", 0.7957, 0.2159, 0.6177], ["B", 0.0514, 0.8841, 0.7864], ["O", 0.9323, 0.7757, 0.8707], ["O", 0.4937, 0.0001, 0.618], ["Al", 0.6064, 0.2082, 0.8976], ["N", 0.5685, 0.0356, 0.8826], ["O", 0.0315, 0.6637, 0.9704], ["N", 0.6163, 0.605, 0.7158], ["O", 0.3954, 0.8461, 0.6673], ["O", 0.3152, 0.119, 0.798], ["N", 0.0579, 0.9993, 0.6224], ["O", 0.5527, 0.0348, 0.7091], ["O", 0.9376, 0.3825, 0.9511], ["O", 0.5583, 0.3367, 0.8243], ["B", 0.2119, 0.186, 0.8469], ["Al", 0.7228, 0.6115, 0.6862], ["B", 0.2065, 0.1324, 0.8004], ["O", 0.8348, 0.6932, 0.9626], ["O", 0.4282, 0.2188, 0.7073], ["O", 0.8633, 0.8923, 0.9136], ["O", 0.0752, 0.0318, 0.7873], ["B", 0.8494, 0.4063, 0.9335], ["N", 0.4784, 0.825, 0.8031], ["Al", 0.5248, 0.318, 0.7383], ["O", 0.6249, 0.8807, 0.7155], ["O", 0.28, 0.2814, 0.8678], ["Al", 0.3494, 0.8384, 0.6334], ["O", 0.7215, 0.2797, 0.8626], ["O", 0.515, 0.1557, 0.6644], ["Al", 0.1974, 0.3394, 0.9264], ["O", 0.2349, 0.4912, 0.9457], ["O", 0.9701, 0.9755, 0.9624], ["Al", 0.5752, 0.1974, 0.6988], ["O", 0.8963, 0.1582, 0.7913], ["O", 0.4133, 0.4057, 0.7391], ["O", 0.8665, 0.5392, 0.9337], ["O", 0.5038, 0.3892, 0.6609], ["Al", 0.755, 0.7263, 0.8866], ["O", 0.8962, 0.0445, 0.6755], ["N", 0.476, 0.0021, 0.9601], ["O", 0.1869, 0.3999, 0.8933], ["N", 0.9785, 0.4698, 0.6257], ["O", 0.9977, 0.4562, 0.7092], ["Al", 0.9817, 0.0935, 0.8094], ["O", 0.8134, 0.1425, 0.9635]]}, "definitions": "The barrier for holes is the channel's valence edge less the insulator's, and that for electrons is the insulator's conduction edge less the channel's. By our own rule, the glass's valence edge passes over one filled level for every 20 anions, which in oxides usually puts it 0.2 to 0.7 eV under the highest, and with nitrogen can put it further. Its conduction edge passes over up to as many empty levels that are spread over fewer than ten atoms.", "run_times": ["r²SCAN and HSE06 on the channel's crystal (4 atoms): 11 s on 16 vCPUs (Intel Xeon).", "melt, quench and vibrations of the glass with PET-MAD, 6 runs (134 atoms): 3,518 to 6,356 s each on 4 vCPUs (AMD EPYC).", "r²SCAN relaxation of the glass in the DFT code, 6 runs (134 atoms): 129 to 418 s each on 16 vCPUs (AMD EPYC, Intel Xeon).", "levels of the glass in the DFT code, once with HSE06 and twice with dielectric-dependent PBE0, 6 runs (134 atoms): 173 to 423 s each on 16 vCPUs (AMD EPYC, Intel Xeon).", "melt and quench of the insulator on the channel with PET-MAD, 10 runs (319 atoms): 717 to 1,908 s each on 16 vCPUs (AMD EPYC, Intel Xeon).", "r²SCAN relaxation of the stack in the DFT code, 10 runs (409 atoms): 470 to 1,843 s each on 16 vCPUs (AMD EPYC, Intel Xeon)."]}